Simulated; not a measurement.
{"material": "amorphous Lu₂Zr₂O₇ on SiGe", "family": "amorphous insulators on silicon, germanium and other cubic channels", "design": {"channel": "SiGe", "host": "Lu", "guest": "Zr", "share": 0.5, "nitrogen": 0}, "what": "one cell of amorphous Lu₂Zr₂O₇", "formula": "Lu18Zr18O63", "method": "Quenched from the melt with the learned potential PET-MAD, which also gave the vibrations, and relaxed with its cell in r²SCAN (our DFT code). The gap with vibrations is from one snapshot, so its difference from the gap at rest is noisy. A gap is at Γ. It passes over one filled level for every 20 anions, and up to as many empty ones that are spread over fewer than ten atoms. The optical permittivity is from r²SCAN in VASP.", "check_against_measurements": {"summary": "This method failed its check, against internal photoemission from one group on 12 channels and photoemission from seven groups on silicon. Between channels, a change in the insulator's conduction edge over the channel's valence edge was 0.68 eV off (root mean square), where 0.5 was allowed and predicting no change gives 0.70. A change of insulator was 0.69 eV off for electrons, against 0.64, and 0.87 for holes, against 0.92. Without silica, both were about twice as far off as predicting no change. Against internal photoemission, the conduction edges of insulators other than silica lay 0.5 eV too low on silicon, on average, and 0.5 eV too high on germanium. Barriers for holes were 0.7 eV too high on average, and Al₂O₃'s and HfO₂'s on silicon 0.9 to 2.3 eV too high. Nine of the alloy channels weren't compared, SiGe among them. The channel's gap, which the barrier for electrons subtracts, is unchecked, as are the density, the permittivity and the bonds.", "properties": {}}, "caveats": ["By our own rule, a cell is partly crystallised if its cations' strongest Bragg peak is over half a perfect crystal's. Glassy ones have 0.15 to 0.4 of it, and some lie between.", "The hybrid's gaps of these glasses can miss those of real films by about 2 eV either way. Silica's is 9.9 eV against a measured 8.9 (Afanas'ev and Stesmans, 2000)."], "quench_ps": 14.4, "partly_crystallised": true, "density_g_cm3": 7.298, "optical_permittivity_zz": 4.058, "gap_ev": {"r2scan": 4.168, "hse06": 5.37, "dielectric_dependent_pbe0": 6.091, "dielectric_dependent_pbe0_with_vibrations": 5.815}, "cations": {"Lu": {"anions_around": 6.611, "median_bond_angstrom": 2.246}, "Zr": {"anions_around": 6.556, "median_bond_angstrom": 2.146}}, "largest_force_left_ev_angstrom": 0.055, "structure_from_learned_potential": {"lattice_angstrom": [[10.999, 0.0, 0.0], [0.0, 10.999, 0.0], [0.0, 0.0, 10.999]], "sites_fractional": [["O", 0.6423, 0.8403, 0.4534], ["Lu", 0.1639, 0.9813, 0.1758], ["Lu", 0.5451, 0.0575, 0.7618], ["Lu", 0.3564, 0.3551, 0.6475], ["O", 0.5215, 0.8129, 0.1805], ["O", 0.5059, 0.1439, 0.3764], ["O", 0.3831, 0.6834, 0.4626], ["Lu", 0.228, 0.6199, 0.572], ["Lu", 0.8405, 0.7926, 0.1043], ["Zr", 0.2603, 0.1714, 0.8777], ["O", 0.2925, 0.8503, 0.1162], ["O", 0.5523, 0.6785, 0.7162], ["Lu", 0.7237, 0.1006, 0.0369], ["Zr", 0.4918, 0.2414, 0.2022], ["O", 0.4853, 0.4617, 0.7706], ["O", 0.5303, 0.0681, 0.137], ["O", 0.6956, 0.4198, 0.8507], ["O", 0.7309, 0.6675, 0.2311], ["Zr", 0.2124, 0.3013, 0.3461], ["O", 0.8941, 0.1277, 0.9066], ["Zr", 0.3553, 0.7706, 0.2754], ["Lu", 0.8049, 0.2587, 0.7756], ["O", 0.0157, 0.606, 0.8274], ["O", 0.7177, 0.681, 0.9863], ["O", 0.1759, 0.3464, 0.9407], ["Zr", 0.0074, 0.979, 0.9102], ["O", 0.3768, 0.2592, 0.0277], ["Zr", 0.4634, 0.4947, 0.3923], ["O", 0.1789, 0.8224, 0.3263], ["Lu", 0.2374, 0.9098, 0.7108], ["O", 0.8597, 0.8719, 0.9212], ["O", 0.1304, 0.1019, 0.0158], ["Zr", 0.2817, 0.4232, 0.0721], ["O", 0.6179, 0.2895, 0.0816], ["O", 0.4225, 0.6002, 0.2393], ["O", 0.1161, 0.8322, 0.845], ["O", 0.059, 0.5167, 0.6115], ["Lu", 0.6061, 0.9642, 0.2892], ["O", 0.6268, 0.9013, 0.6718], ["O", 0.5739, 0.3708, 0.3177], ["O", 0.6466, 0.187, 0.8708], ["O", 0.7533, 0.3768, 0.6157], ["Zr", 0.9456, 0.679, 0.6576], ["O", 0.0516, 0.271, 0.4279], ["O", 0.7335, 0.0701, 0.4011], ["O", 0.2418, 0.5921, 0.9855], ["Lu", 0.5653, 0.6393, 0.1019], ["O", 0.6094, 0.5968, 0.488], ["O", 0.9741, 0.2993, 0.6736], ["Lu", 0.8936, 0.1514, 0.3275], ["O", 0.7021, 0.1271, 0.6387], ["O", 0.2601, 0.5104, 0.7347], ["Zr", 0.5391, 0.3318, 0.9159], ["O", 0.0303, 0.0166, 0.3032], ["O", 0.8118, 0.3122, 0.3887], ["O", 0.9452, 0.042, 0.5372], ["O", 0.6144, 0.9535, 0.9125], ["O", 0.4559, 0.49, 0.0015], ["O", 0.2848, 0.2198, 0.5148], ["Lu", 0.4548, 0.9154, 0.0197], ["O", 0.8689, 0.596, 0.5047], ["O", 0.0979, 0.7677, 0.5835], ["O", 0.9589, 0.6323, 0.0603], ["O", 0.2678, 0.1297, 0.2882], ["O", 0.5203, 0.3889, 0.5508], ["Zr", 0.7712, 0.9673, 0.5567], ["Zr", 0.3529, 0.0597, 0.449], ["Zr", 0.0986, 0.7064, 0.9772], ["Zr", 0.3979, 0.6143, 0.8368], ["O", 0.198, 0.2738, 0.73], ["Lu", 0.0946, 0.1608, 0.5985], ["Zr", 0.7496, 0.693, 0.404], ["O", 0.7558, 0.9539, 0.1648], ["Lu", 0.8409, 0.5449, 0.9205], ["O", 0.1886, 0.9946, 0.5314], ["Lu", 0.9193, 0.404, 0.5125], ["O", 0.8679, 0.1937, 0.1446], ["Lu", 0.7055, 0.7998, 0.8213], ["O", 0.4137, 0.9686, 0.6126], ["O", 0.4251, 0.2288, 0.7877], ["Lu", 0.6539, 0.2556, 0.4732], ["O", 0.7864, 0.6142, 0.7437], ["O", 0.4238, 0.9062, 0.376], ["O", 0.3577, 0.372, 0.2428], ["O", 0.4711, 0.7332, 0.9489], ["O", 0.2885, 0.4529, 0.4626], ["O", 0.1322, 0.3563, 0.1809], ["Zr", 0.6377, 0.5079, 0.6694], ["O", 0.3333, 0.7392, 0.6993], ["O", 0.3538, 0.0073, 0.8653], ["O", 0.0375, 0.8698, 0.0705], ["Zr", 0.4958, 0.7949, 0.577], ["Zr", 0.049, 0.8971, 0.4395], ["Lu", 0.0091, 0.2625, 0.0416], ["O", 0.8776, 0.8304, 0.4201], ["O", 0.1244, 0.0621, 0.7758], ["O", 0.8551, 0.8374, 0.6726], ["O", 0.9403, 0.3775, 0.8978], ["Zr", 0.0844, 0.4199, 0.7759]]}, "structure_after_r2scan": {"lattice_angstrom": [[11.09, -0.267, -0.342], [-0.267, 10.938, -0.188], [-0.342, -0.188, 10.898]], "sites_fractional": [["O", 0.6435, 0.8313, 0.4494], ["Lu", 0.1438, 0.9992, 0.1588], ["Lu", 0.5472, 0.0652, 0.7639], ["Lu", 0.3535, 0.3577, 0.6467], ["O", 0.4978, 0.8097, 0.1793], ["O", 0.4996, 0.1331, 0.369], ["O", 0.3988, 0.6635, 0.4502], ["Lu", 0.2227, 0.6287, 0.5415], ["Lu", 0.8456, 0.8062, 0.1146], ["Zr", 0.2656, 0.1816, 0.8821], ["O", 0.2651, 0.8613, 0.1297], ["O", 0.5566, 0.6802, 0.704], ["Lu", 0.7422, 0.0747, 0.0267], ["Zr", 0.5061, 0.2503, 0.1899], ["O", 0.4941, 0.4657, 0.7628], ["O", 0.5442, 0.0749, 0.1305], ["O", 0.702, 0.4272, 0.8403], ["O", 0.7283, 0.6806, 0.2275], ["Zr", 0.2062, 0.2963, 0.3446], ["O", 0.9068, 0.1319, 0.8879], ["Zr", 0.3344, 0.742, 0.2646], ["Lu", 0.8084, 0.2648, 0.7761], ["O", 0.0256, 0.6123, 0.833], ["O", 0.7139, 0.6848, 0.9807], ["O", 0.1843, 0.376, 0.9447], ["Zr", 0.9901, 0.9688, 0.8724], ["O", 0.3851, 0.2632, 0.0254], ["Zr", 0.463, 0.481, 0.3912], ["O", 0.1752, 0.7472, 0.3702], ["Lu", 0.2386, 0.9104, 0.7139], ["O", 0.8235, 0.9154, 0.9545], ["O", 0.1409, 0.1187, 0.0065], ["Zr", 0.2936, 0.4451, 0.0915], ["O", 0.612, 0.3472, 0.0867], ["O", 0.4265, 0.5802, 0.2276], ["O", 0.141, 0.8361, 0.8593], ["O", 0.0561, 0.525, 0.6096], ["Lu", 0.5914, 0.9611, 0.2917], ["O", 0.6329, 0.9031, 0.6694], ["O", 0.5846, 0.3664, 0.3259], ["O", 0.6546, 0.1959, 0.8889], ["O", 0.7576, 0.3781, 0.6081], ["Zr", 0.9482, 0.6779, 0.6468], ["O", 0.0496, 0.259, 0.4197], ["O", 0.7235, 0.0566, 0.4191], ["O", 0.2281, 0.6167, 0.0966], ["Lu", 0.5595, 0.6464, 0.093], ["O", 0.6182, 0.5792, 0.4819], ["O", 0.9773, 0.2991, 0.6687], ["Lu", 0.8841, 0.1114, 0.3217], ["O", 0.7091, 0.1275, 0.6494], ["O", 0.2637, 0.5228, 0.728], ["Zr", 0.5444, 0.3455, 0.9125], ["O", 0.0095, 0.9483, 0.2844], ["O", 0.8095, 0.2774, 0.3805], ["O", 0.9486, 0.0337, 0.5183], ["O", 0.5943, 0.949, 0.9104], ["O", 0.438, 0.5041, 0.9803], ["O", 0.2832, 0.2125, 0.5174], ["Lu", 0.4389, 0.9226, 0.0176], ["O", 0.8703, 0.5798, 0.4889], ["O", 0.1012, 0.7729, 0.6047], ["O", 0.9579, 0.6516, 0.0643], ["O", 0.2455, 0.1181, 0.2928], ["O", 0.516, 0.378, 0.5487], ["Zr", 0.7766, 0.9647, 0.5657], ["Zr", 0.3506, 0.0578, 0.4449], ["Zr", 0.1098, 0.721, 0.9973], ["Zr", 0.4126, 0.6243, 0.8055], ["O", 0.1995, 0.2809, 0.7353], ["Lu", 0.0962, 0.1587, 0.5938], ["Zr", 0.7435, 0.6819, 0.4051], ["O", 0.7575, 0.9623, 0.1948], ["Lu", 0.8499, 0.5564, 0.9162], ["O", 0.1872, 0.9861, 0.5215], ["Lu", 0.9192, 0.3911, 0.5011], ["O", 0.8973, 0.1709, 0.1386], ["Lu", 0.7052, 0.8073, 0.8251], ["O", 0.4187, 0.9812, 0.6111], ["O", 0.4306, 0.2326, 0.7844], ["Lu", 0.6542, 0.2447, 0.4739], ["O", 0.7919, 0.6316, 0.7345], ["O", 0.408, 0.889, 0.384], ["O", 0.3645, 0.3548, 0.2519], ["O", 0.4473, 0.7409, 0.9443], ["O", 0.2819, 0.4471, 0.4597], ["O", 0.1386, 0.3596, 0.1833], ["Zr", 0.6422, 0.5049, 0.6626], ["O", 0.3422, 0.7498, 0.6716], ["O", 0.3508, 0.0183, 0.8657], ["O", 0.0241, 0.8797, 0.0434], ["Zr", 0.4895, 0.8086, 0.5619], ["Zr", 0.0528, 0.874, 0.4446], ["Lu", 0.0181, 0.2672, 0.0337], ["O", 0.8788, 0.8053, 0.4905], ["O", 0.1203, 0.057, 0.762], ["O", 0.8873, 0.871, 0.7303], ["O", 0.9448, 0.3882, 0.8962], ["Zr", 0.0891, 0.4293, 0.7767]]}, "run_times": ["r²SCAN and HSE06 on the channel's crystal in our DFT code (8 atoms): 40 s on 16 vCPUs (AMD EPYC).", "melt, quench and vibrations of the glass with PET-MAD, 6 runs (99 atoms): 1,345 to 3,132 s each on 4 vCPUs (AMD EPYC, Intel Xeon).", "r²SCAN relaxation of the glass in our DFT code, 6 runs (99 atoms): 239 to 642 s each on 16 vCPUs (AMD EPYC, Intel Xeon).", "levels of the glass in our DFT code, once with HSE06 and twice with dielectric-dependent PBE0, 6 runs (99 atoms): 578 to 1,385 s each on 16 vCPUs (AMD EPYC, Intel Xeon).", "melt and quench of the insulator on the channel with PET-MAD, 10 runs (214 atoms): 534 to 3,500 s each on 16 vCPUs (AMD EPYC, Intel Xeon).", "r²SCAN relaxation of the stack in our DFT code, 10 runs (214 atoms): 183 to 597 s each on 16 vCPUs (AMD EPYC, Intel Xeon)."]}